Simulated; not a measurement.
{"formula": "La2Si2O7", "space_group": "P-1", "property": "point defect", "of": {"defect": "interstitial La"}, "method": {"name": "r²SCAN supercell at one k-point, searched from several starting structures in PBEsol, corrected for its size, and set against HSE06's band edges, with the energies of the states that are stable or nearly so from a larger supercell of 176 atoms", "program": "VASP 6.6.1, with our DFT code for the band edges and the permittivity, and pydefect 0.10.1 for the correction", "known_error": "This sort of defect wasn't checked systematically, but donors' levels deeper than 0.1 eV were 0.4 eV from measured ones on average, and anion vacancies' 0.6 eV; formation energies were 0.5 eV off for Schottky and Frenkel pairs, nearly all in halides, and a like calculation of neutral oxygen vacancies was 0.8 eV off; those tests had no larger supercell."}, "notes": ["Charges from +3 to −3 were calculated, in a supercell of 88 atoms whose images lie 9.6 Å apart. There, at one mean-value k-point, away from Γ, VASP relaxed 137 defect structures with PBEsol, and then, with r²SCAN, the best at each charge that the defect held. A relaxation stops, often at its first step in the second functional, once it is predicted to gain under 4 meV more in the first or 8 meV in the second, and that gain is counted. One that runs out of steps may have up to 50 meV left. The size correction (after Kumagai and Oba) uses a static permittivity of 12.8 to 15.3 by axis.", "The remaining notes are on the crystal's structure and ground state.", "The gap in r²SCAN is typically 20 to 30% too narrow, by our tests."], "caution": "Some of these results are doubtful; see the notes after them.", "structure": {"cell": {"a": 6.82, "b": 6.875, "c": 12.517, "alpha": 82.84, "beta": 88.3, "gamma": 88.88}, "sites": [["La", "2i", 0.0809, 0.3337, 0.1558], ["La", "2i", 0.2377, 0.7152, 0.3517], ["La", "2i", 0.3226, 0.2631, 0.8615], ["La", "2i", 0.3692, 0.8671, 0.6394], ["Si", "2i", 0.1625, 0.8141, 0.0885], ["Si", "2i", 0.1634, 0.1942, 0.4118], ["Si", "2i", 0.2268, 0.3956, 0.6068], ["Si", "2i", 0.4302, 0.7844, 0.8962], ["O", "2i", 0.0037, 0.3266, 0.9517], ["O", "2i", 0.0182, 0.8663, 0.6546], ["O", "2i", 0.0608, 0.9817, 0.1499], ["O", "2i", 0.0766, 0.4155, 0.7086], ["O", "2i", 0.0926, 0.2832, 0.5242], ["O", "2i", 0.2937, 0.6384, 0.8385], ["O", "2i", 0.2974, 0.3521, 0.3363], ["O", "2i", 0.2995, 0.9035, 0.9827], ["O", "2i", 0.3035, 0.5971, 0.5423], ["O", "2i", 0.3085, 0.67, 0.1655], ["O", "2i", 0.3072, 0.0053, 0.447], ["O", "2i", 0.3804, 0.3151, 0.045], ["O", "2i", 0.4026, 0.2505, 0.6531], ["O", "2i", 0.4886, 0.9621, 0.8039]], "relaxed_in": "r²SCAN", "starting_structure": "a measured one from the Crystallography Open Database"}, "values": {"host_band_gap_eV": 6.84, "stable_charges": [3, 2, 1, 0], "further_charges_may_be_stable": true, "transition_levels": [{"charges": "+3/+2", "above_valence_band_eV": 4.58, "below_conduction_band_eV": 2.26}, {"charges": "+2/+1", "above_valence_band_eV": 4.71, "below_conduction_band_eV": 2.13}, {"charges": "+1/0", "above_valence_band_eV": null, "below_conduction_band_eV": null}], "formation_energy_with_fermi_level_at_valence_band_top_eV": {"+3": -6.79, "+2": -2.2, "+1": 2.5, "0": null}, "formation_energy_with_fermi_level_in_mid_gap_eV": 3.47, "growth_for_these_energies": {"favours_the_defect": "most", "chemical_potentials_from_elements_at_0_K_eV": {"La": -2.46}, "in_equilibrium_with": ["elemental Si", "solid La₂SiO₅ from the Materials Project"]}, "opposite_growth": {"chemical_potentials_from_elements_at_0_K_eV": {"La": -8.48}, "in_equilibrium_with": ["O₂ gas at 1000 K and 1 bar", "solid SiO₂ from the Materials Project"], "adds_to_formation_energy_eV": 6.02}, "unpaired_electrons": {"+3": 0, "+2": 1, "+1": null, "0": 1}, "capture_of_a_carrier": {"charge_before": 2, "captures": "hole", "zero_phonon_line_eV": 4.58, "relaxation_energy_eV": 0.75, "mean_phonon_energy_meV": 64, "huang_rhys_factor": 11.6, "classical_barrier_to_nonradiative_capture_eV": 4.9, "emission_peak_if_radiative_eV": 3.83, "emission_width_at_300_K_eV": 0.56}}, "ground_state": {"method": "r²SCAN", "program": "our DFT code", "energy_above_hull_meV_per_atom": 0, "magnetic_order": "none"}, "notes_on_the_results": {"notes": ["Aligned by the mean electrostatic potential, HSE06's valence-band top lies 0.76 eV below r²SCAN's, and its conduction-band bottom 0.64 eV above r²SCAN's, whose gap is 5.44 eV with the supercell's settings. Unless it is said below, a deep level stays put while those edges move, so its depth changes by that edge's shift.", "With r²SCAN, VASP also relaxed the states that are stable or nearly so in a larger supercell, of 176 atoms whose images lie 13.8 Å apart, and corrected them likewise. That changed their energies by +0.23 eV at +3, +0.17 eV at +2, +0.04 eV at +1, +0.01 eV at 0, −0.05 eV at −1, −0.04 eV at −2 and −0.04 eV at −3. The results include those changes, while the structures, the relaxation that follows a capture and any other state's energy are the first cell's. Counting from the valence-band top, the first cell alone gave (+3/+2) at 4.65 eV; (+2/+1) at 4.83 eV; (+1/0) at 5.25 eV; (0/−2) at 5.77 eV; (−2/−3) at 6.24 eV. Not all of that is settled. A still larger cell might move (+2/+1) and the formation energy by up to as much again, either way.", "At a charge of +3, it has 6 O at 2.25 to 2.53 Å, and 2 O atoms have moved 0.8 to 1.0 Å off their sites. At a charge of +2, with one unpaired electron and 80% of the atoms' spin on two La, it has 6 O at 2.27 to 2.56 Å, and 2 O atoms have moved 0.9 to 1.0 Å off their sites. At a charge of +1, it has 5 O at 2.28 to 2.71 Å, and one La atom has moved 1.4 Å away from it. At a charge of 0, with one unpaired electron and 48% of the atoms' spin on one La, it has 5 O at 2.33 to 2.73 Å, and one La atom has moved 1.4 Å away from it. At a charge of −1, it has 6 O at 2.37 to 2.67 Å and 1 La at 2.87 Å, and one La atom has moved 1.4 Å away from it.", "From its element at 0 K, whatever else that would form, it costs 2.46 eV less.", "At a charge of +2 the defect can capture a hole from the valence-band top, which frees 4.58 eV. The atoms then move, by 2.8 amu^½ Å in mass-weighted distance, and give 0.75 eV to phonons, so the emission peaks at 3.83 eV. Of that relaxation, 0.35 eV is the correction for the cell's size, mostly for the ions' polarisation beyond it. The motion and its forces are only those within the cell. By the forces that set off that motion, the phonons' mean energy is 64 meV, and so the Huang–Rhys factor is 12. That makes the band 0.52 eV wide at half its height in the cold, and 0.56 eV at 300 K. The two states' parabolas cross 4.9 eV up, which is the classical barrier to capture without light. Any error in HSE06's gap passes into these energies. Stiff modes rule the phonons' mean energy, so the Huang–Rhys factor is a lower bound. The hole is taken from its band's edge, though by this method it first traps itself in this crystal, by 1.06 eV, which would lower the zero-phonon line by as much. In our tests in GaN, this method's emission peaks were 0.15 to 0.9 eV too low.", "At a charge of +1 and −3 at least one starting structure didn't settle, or rearranged the whole cell, and is left out. Where La has a partly filled d or f shell, its levels are less sure, since r²SCAN misplaces such a shell. The spin isn't settled, since in the first supercell, with two unpaired electrons the charge of +1 lies only about 0.14 eV higher than with none; and with two unpaired electrons the charge of −3 lies only about 0.13 eV higher than with none. Much of the conduction-band bottom lies on La, whose 4f levels r²SCAN misplaces, so the defect's levels are less sure than usual.", "At a charge of 0 the electron settles on La, whose empty 4f levels r²SCAN puts too low, so that charge's energy and levels aren't settled. Whether a charge more negative than 0 is stable isn't known, since that turns on an energy that this method can't give.", "These numbers aren't settled, and are only for information. With the Fermi level at the valence-band top, the formation energy came out at 7.72 eV at a charge of 0, 13.44 eV at −1, 19.21 eV at −2 and 25.45 eV at −3. Counted from the valence-band top, the runs put the level (+1/0) at 5.22 eV, the level (0/−1) at 5.72 eV, the level (−1/−2) at 5.77 eV and the level (−2/−3) at 6.24 eV.", "O₂ is taken as no richer than at 1000 K and 1 bar, and all else is at 0 K. With the Fermi level less than 2.26 eV above the valence-band top its energy is below zero, so it would form until it had pushed the Fermi level back.", "The size correction reaches 2.0 eV in the first supercell, so the energy at a charge of +3 is less sure. The charge +2 is stable by only 0.06 eV, which is within this method's error, so it may not be stable at all. Each charge's spin was chosen at a k-point that splits degenerate levels, and in PBEsol unless another came close there, so a higher one may be the true one. Only its likeliest places were calculated, so a lower one may have been missed. Only the nearest neighbours are listed, so longer bonds may be left out. HSE06 often makes so wide a gap too narrow, by a few tenths of an eV or, in the widest, by over 2 eV, so levels may lie further from one edge or both than is given, and one just inside the true gap may be missed. The edges' error also passes into the formation energies of charged states, and of those with a shallow or localised carrier."]}, "run_times": {"this_property": ["Our DFT code, r²SCAN single point (44 atoms, 16 k-points): 25 s on 4 vCPUs (Intel Xeon 6975P-C).", "Our DFT code, HSE06 single point with band energies (44 atoms, 12 k-points, bands at 8 k-points): 15 min on 16 vCPUs (AMD EPYC).", "Our DFT code, r²SCAN single point with band energies (44 atoms, 36 k-points, bands at 4 k-points): 16 s on 16 vCPUs (AMD EPYC).", "Our DFT code, r²SCAN DFPT Γ-point phonons, permittivity and Born charges with their ground state (44 atoms, 16 k-points, further k-points of its own for the field's response): 1.8 min on 16 vCPUs (AMD EPYC).", "pydefect, finite-size charge corrections, 151 runs: 2 to 4 s each on 4 vCPUs, summing to 6.3 min.", "Its runs, timed or not, include those on the perfect crystal, and any on an element, but not those behind its hull of competing phases."]}}